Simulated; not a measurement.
{"formula": "Cs2ScV3F12", "space_group": "R-3m", "property": "magnetic ordering temperature, exchange couplings and magnons", "method": {"name": "r²SCAN linear response, with a classical Monte Carlo", "program": "The DFT code and UppASD 6.0.2"}, "notes": ["These values belong to the calculated collinear order, which may well not be the real one, and another order would have others.", "The spins are turned slightly, with all the electrons free to relax, and the energy is mapped on E = −Σ J e·e over pairs of unit vectors, so a positive J favours parallel spins.", "The response leaves out the U with which the crystal was relaxed.", "The Curie–Weiss temperature is much rougher than an ordering temperature, and can have the wrong sign where couplings compete.", "A coupling's neighbours are the number of such pairs that an atom of its first site has, on average.", "The remaining notes are on the crystal's structure and ground state.", "r²SCAN+U can choose the wrong magnetic order, or give one to a crystal that really has none."], "caution": "Some of these results are doubtful; see the notes after them.", "structure": {"cell": {"a": 7.45, "c": 18.659}, "sites": [["Cs", "6c", 0, 0, 0.379], ["Sc", "3a", 0, 0, 0], ["V", "9d", 0.5, 0, 0.5], ["F", "18h", 0.1292, 0.8708, 0.94], ["F", "18h", 0.1288, 0.8712, 0.191]], "relaxed_in": "r²SCAN+U (U = 1 eV on V)", "starting_structure": "a calculated one from the Alexandria database"}, "values": {"curie_temperature_K": 78, "mean_field_temperature_K": 198, "curie_weiss_temperature_K": 198, "model_keeps_the_order": true, "magnon_bandwidth_meV": 58, "spin_wave_stiffness_meV_Å2": 19, "exchange_stiffness_pJ_per_m": 0.21, "mean_spins_with_what_they_induce_μB": {"V": 2.67}, "chief_couplings": [{"pair": "V–V", "distance_Å": 3.72, "neighbours": 4, "J_meV": 12.9}, {"pair": "V–V", "distance_Å": 6.45, "neighbours": 4, "J_meV": -0.08}, {"pair": "V–V", "distance_Å": 6.58, "neighbours": 4, "J_meV": 0.01}, {"pair": "V–V", "distance_Å": 7.45, "neighbours": 4, "J_meV": -0.03}, {"pair": "V–V", "distance_Å": 7.45, "neighbours": 2, "J_meV": 0.03}]}, "ground_state": {"method": "r²SCAN+U", "program": "dft", "energy_above_hull_meV_per_atom": 0, "magnetic_order": "ferromagnetic", "kind_of_order_is_decided_in_this_method": false}, "notes_on_the_results": {"notes": ["In this calculation it is an insulator, with a gap of 0.12 eV. That is judged on a k-mesh, between whose points so narrow a gap may close.", "All of one atom's couplings add up to: V +51.1 meV. The model fades them out between 7 and 14 Å, and each sum is of the faded ones, though the chief couplings are given whole.", "In the model this order is stable against every small turn, so no spiral, canting or other order lies lower.", "In one direction its order has next to no stiffness, since its layers or chains are hardly coupled or since couplings cancel, and a lone layer or chain of such spins never quite orders. So the Monte Carlo's figure is only an estimate: the temperature at which the order spreads across the finite sample that was simulated, or across one of its layers. Whether and where the real crystal orders would depend on its anisotropy and on quantum fluctuations, which are left out.", "The magnons are from linear spin-wave theory without anisotropy. Their stiffness is the geometric mean of three principal values that run from 0.42 to 130 meV Å².", "The response is on a k-mesh of 98 points, with a smearing of 0.05 eV. The DFT code warned that this smearing is too wide for a gap on that mesh, so the couplings may be far from those at 0 K.", "The remaining notes are on the crystal's structure and ground state.", "The magnetic order is undecided, since the lowest states are too close to rank with confidence.", "The crystal comes out as a metal with its U, which suits insulators: a U favours moments, and an order of charges or orbitals that would open a gap can be missed."]}, "run_times": {"this_property": ["r²SCAN single point (18 atoms, 4×4×4 k-mesh, spin-polarised, light settings): 39 s on 4 vCPUs (Intel Xeon).", "r²SCAN single point with exchange couplings (18 atoms, 98 k-points, spin-polarised): 4.5 min on 16 vCPUs (Intel Xeon).", "UppASD, classical Heisenberg Monte Carlo temperature scan with the model's ground state and spin waves (3 spins and 183 couplings per cell, supercells of some thousands of spins): 2.5 min on 2 vCPUs (AMD EPYC).", "Together these used 80 vCPU-minutes."]}}